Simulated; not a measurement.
{"formula": "RbCaScBr6", "space_group": "P-31c", "property": "refractive index and optical absorption", "method": {"name": "r²SCAN+rVV10 by independent particles, moved to HSE06's gap, without excitons, local fields, phonons or spin–orbit coupling", "program": "dft", "known_error": "In our tests on 54 crystals with direct gaps over 1.2 eV, it missed the refractive index measured below the gap by 3% on average, while Abbe numbers were about a quarter too high, and absorption near the edge was often only half the measured."}, "notes": ["The onsets rest on HSE06's gap, which is too narrow in such halides, and leave out excitons, which lower a real edge and so take back part of that error. In our tests on five, that gap lay from 1.5 eV under the measured edge of absorption to 0.3 above it.", "The remaining notes are on the crystal's structure and ground state.", "The gap of a halide in r²SCAN+rVV10 is typically 25 to 35% too narrow, by our tests."], "caution": "Some of these results are doubtful; see the notes after them.", "values": {"refractive_index_at_long_wavelengths": 1.74, "electronic_permittivity": 3.03, "refractive_index_at_589_nm": 1.78, "refractive_index_at_589_nm_by_polarisation": {"across c": 1.78, "along c": 1.77}, "birefringence_at_long_wavelengths": 0.011, "birefringence_at_589_nm": 0.012, "abbe_number": 27, "onset_of_direct_absorption_at_1_per_μm_eV": 4.92, "onset_above_band_gap_eV": 0.0, "onset_of_direct_absorption_at_10_per_μm_eV": 4.96, "direct_absorption_at_589_nm_per_μm": 0, "efficiency_of_an_ideal_solar_cell_0.5_μm_thick_by_direct_absorption_percent": 0.0}, "structure": {"cell": {"a": 7.219, "c": 14.288}, "sites": [["Rb", "2b", 0, 0, 0], ["Ca", "2c", "1/3", "2/3", 0.25], ["Sc", "2d", "2/3", "1/3", 0.25], ["Br", "12i", 0.0228, 0.3848, 0.6401]], "relaxed_in": "r²SCAN+rVV10", "starting_structure": "a calculated one from the Alexandria database"}, "ground_state": {"method": "r²SCAN+rVV10", "program": "dft", "energy_above_hull_meV_per_atom": 23, "magnetic_order": "none"}, "notes_on_the_results": {"notes": ["Every transition is moved up by 1.02 eV, which makes the least direct gap 4.92 eV, as in HSE06. That is also its band gap.", "The transition across r²SCAN+rVV10's least direct gap, at M, is weak: its Kane energy 2|p|²/m is 0.31 eV, as a mean over polarisations (0.46 across c and 0.00 along c). That is summed over the 2 transitions within about 0.03 eV of the lowest. The first transition at that point whose mean Kane energy is 1 eV or more lies 0.45 eV higher. But absorption is strong just above that gap, so the transition across the least direct gap doesn't describe the edge.", "Up to 12 eV, the mean ε₂, smoothed by 0.1 eV, has peaks of 3.0 at 5.4 eV, 2.7 at 6.6 eV, 4.4 at 7.9 eV and 3.4 at 9.7 eV.", "Spin–orbit coupling, which is left out, narrows the band gap by 0.08 eV, and may move the onsets by as much."]}, "run_times": {"this_property": ["HSE06 single point with band energies (18 atoms, 12 k-points, bands at 3 k-points): 24 s on 16 vCPUs (Intel Xeon).", "r²SCAN+rVV10 single point with independent-particle optics (18 atoms, 32 k-points, 202 bands, k·p interpolation between the k-points): 44 s on 4 vCPUs (AMD EPYC).", "r²SCAN+rVV10 single point with independent-particle optics (18 atoms, 32 k-points, 1 k-point for the optics, 71 empty bands): 20 s on 4 vCPUs (AMD EPYC).", "Together these used 11 vCPU-minutes."]}}